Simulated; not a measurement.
{"formula": "Bi2OS2", "space_group": "P4/nmm", "property": "point defect", "of": {"defect": "Ho on Bi's site", "site": ["Bi", "2c", 0.25, 0.25, 0.0898]}, "method": {"name": "r²SCAN+rVV10 supercell at one k-point, searched from several starting structures in PBEsol, corrected for its size, and set against HSE06's band edges, with the 4f electrons of Ho held in the core, as many as Ho³⁺ has", "program": "VASP 6.6.1, with our DFT code for the band edges and the permittivity, and pydefect 0.10.1 for the correction", "known_error": "This sort of defect wasn't checked systematically, but donors' levels deeper than 0.1 eV were 0.4 eV from measured ones on average, and anion vacancies' 0.6 eV; any level at which the 4f shell of Ho gains or loses an electron is missing, and so is any charge that needs one; formation energies were 0.5 eV off for Schottky and Frenkel pairs, nearly all in halides, and a like calculation of neutral oxygen vacancies was 0.8 eV off."}, "notes": ["Charges from +2 to −2 were calculated, in a supercell of 80 atoms whose images lie 11.2 Å apart. There, at one mean-value k-point, away from Γ, VASP relaxed 14 defect structures with PBEsol, and then, with r²SCAN+rVV10, the best at each charge that the defect held. A relaxation stops, often at its first step in the second functional, once it is predicted to gain under 4 meV more in the first or 8 meV in the second, and that gain is counted. One that runs out of steps may have up to 50 meV left. The size correction (after Kumagai and Oba) uses a static permittivity of 27 to over 200 by axis. Of two sites it is on the one that is lowest at a charge of 0, by 1.19 eV in PBEsol. Its other charges were started only there, and on another site its levels may differ.", "The 4f electrons of Ho are held in the core, so any band edge, level or trapping that they would bring is left out.", "O₂ is taken as no richer than at 1000 K and 1 bar, and all else is at 0 K.", "An electron that might trap itself beside it wasn't sought. Only the nearest neighbours are listed, so longer bonds may be left out.", "The remaining notes are on the crystal's structure and ground state.", "The ground state's two gaps alone don't show whether spin–orbit coupling has inverted the bands.", "Without spin–orbit coupling, the gap in r²SCAN+rVV10 of a compound of Pb, Bi or Po can be far wider than the real one, as it is in PbTe and Bi₂Te₃.", "With spin–orbit coupling a gap in r²SCAN+rVV10 is usually too narrow, unless the bands are inverted, so it needn't be nearer the real one than the gap without."], "caution": "Some of these results are doubtful; see the notes after them.", "structure": {"origin_choice": 2, "cell": {"a": 3.948, "c": 13.913}, "sites": [["Bi", "2c", 0.25, 0.25, 0.0898], ["Bi", "2c", 0.25, 0.25, 0.6331], ["O", "2a", 0.75, 0.25, 0], ["S", "2c", 0.25, 0.25, 0.3924], ["S", "2c", 0.25, 0.25, 0.8129]], "relaxed_in": "r²SCAN+rVV10", "starting_structure": "a calculated one from the Materials Project"}, "values": {"host_band_gap_eV": 1.28, "stable_charges": [0], "transition_levels": [], "formation_energy_with_fermi_level_at_valence_band_top_eV": {"0": 0.47}, "formation_energy_with_fermi_level_in_mid_gap_eV": 0.47, "growth_for_these_energies": {"favours_the_defect": "most", "chemical_potentials_from_elements_at_0_K_eV": {"Ho": -6.36, "Bi": 0.0}, "in_equilibrium_with": ["solid Bi₂S₃ from the Materials Project", "solid Ho₂O₃ from the Materials Project"]}}, "ground_state": {"method": "r²SCAN+rVV10", "program": "our DFT code", "energy_above_hull_meV_per_atom": 0, "magnetic_order": "none"}, "notes_on_the_results": {"notes": ["Aligned by the mean electrostatic potential, HSE06's valence-band top lies 0.19 eV below r²SCAN+rVV10's, and its conduction-band bottom 0.02 eV above r²SCAN+rVV10's, whose gap is 1.08 eV with the supercell's settings. These values leave out spin–orbit coupling, which narrows the ground state's gap by 0.59 eV. Unless it is said below, a deep level stays put while those edges move, so its depth changes by that edge's shift.", "The defect is neutral at every Fermi level, with no level in the gap.", "At a charge of 0, it has 4 O at 2.26 Å and 4 S at 3.04 Å, where Bi had 4 O at 2.34 Å and 4 S at 3.10 Å.", "With the Fermi level at the valence-band top, the formation energy is 2.07 eV at a charge of +2. By these runs that charge is never stable, and in a larger cell the defect may not keep it."]}, "run_times": {"this_property": ["Our DFT code, r²SCAN single point, 2 runs (10 atoms): 5 s (50 k-points) and 6 s (196 k-points) on 4 vCPUs.", "Our DFT code, r²SCAN single point with band energies, 7 runs (10 atoms): from 5 s (50 k-points, bands at 7 k-points) to 9 s (50 k-points, bands at 10 k-points) on 4 vCPUs, summing to 52 s.", "Our DFT code, HSE06 single point with band energies (10 atoms, 98 k-points, bands at 2 k-points): 31 s on 16 vCPUs (AMD EPYC).", "Our DFT code, r²SCAN DFPT Γ-point phonons, permittivity and Born charges with their ground state (10 atoms, 128 k-points, 672-point k-mesh for the field's response in a reduced basis): 4.5 min on 16 vCPUs (AMD EPYC).", "Our DFT code, r²SCAN DFPT Γ-point phonons with their ground state (10 atoms, 400 k-points): 4.0 min on 16 vCPUs (AMD EPYC).", "pydefect, finite-size charge corrections, 15 runs: 2 to 5 s each on 4 vCPUs, summing to 52 s.", "Its runs, timed or not, include those on the perfect crystal, and any on an element, but not those behind its hull of competing phases."]}}